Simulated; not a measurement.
{"formula": "C7H5FO3", "space_group": "P2_1/c", "property": "orbital make-up of the electronic states", "method": {"name": "r²SCAN+rVV10, with Löwdin's projections of the states", "program": "our DFT code", "known_error": "In our tests on 61 crystals, our DFT code and VASP agreed within 0.05 eV on a centre and 1 point on a share nine times in ten, but another choice of orbitals often changes a share by 10 to 60% of itself, and typically moves a centre by 0.1 eV, or by 0.3 for an early metal's d and 0.7 for a metal's p."}, "notes": ["Our DFT code projects the states on free atoms' orbitals, made orthogonal by Löwdin's method, and our own script averages over energy, so counts and shares are approximate.", "A shell's centre is the mean energy of the middle 80% of its filled states, over all its element's atoms, and its marks are the means around their 10% and 90% points. Its count includes its share of the bonds, so a formally empty shell has one too.", "Energies are from the valence-band top, and states are counted down to −12 eV. A shell may have gaps between its marks, so its centre is a mean and needn't be a level. Weight in a distant band can pull a mark far out, and the centre too.", "The shares of the highest filled and the lowest empty state are means over any states that are degenerate with them. Those within 0.3 eV can differ, since a flatter band nearby can outweigh that state.", "The rest of the states lies in shells that aren't named, such as most elements' outer s, or in no orbital, as between the atoms.", "The remaining notes are on the crystal's structure and ground state.", "In a crystal of molecules, the gap in r²SCAN+rVV10 was typically 35 to 45% narrower than by G₀W₀ in our tests."], "caution": "Some of these results are doubtful; see the notes after them.", "values": {"filled_shells": {"C 2p": {"electrons_per_atom": 2.6, "centre_eV": -5.18, "lower_mark_eV": -9.6, "upper_mark_eV": -0.8}, "H 1s": {"electrons_per_atom": 0.6, "centre_eV": -6.46, "lower_mark_eV": -10.5, "upper_mark_eV": -3.5}, "O 2p": {"electrons_per_atom": 4.6, "centre_eV": -4.67, "lower_mark_eV": -9.1, "upper_mark_eV": -1.6}, "F 2p": {"electrons_per_atom": 5.2, "centre_eV": -6.05, "lower_mark_eV": -9.4, "upper_mark_eV": -3.1}}, "shares_within_0.3_eV_of_the_valence_band_top_percent": {"C 2p": 74, "O 2p": 22, "F 2p": 3, "the rest": 1}, "shares_within_0.3_eV_of_the_conduction_band_bottom_percent": {"C 2p": 74, "O 2p": 19, "F 2p": 2, "the rest": 4}, "shares_of_the_highest_filled_state_percent": {"C 2p": 73, "O 2p": 24, "F 2p": 2, "the rest": 1}, "shares_of_the_lowest_empty_state_percent": {"C 2p": 74, "O 2p": 18, "F 2p": 2, "H 1s": 1, "the rest": 5}}, "structure": {"cell": {"a": 5.207, "b": 5.088, "c": 22.699, "beta": 101.76}, "sites": [["C", "4e", 0.0645, 0.2315, 0.062], ["C", "4e", 0.0768, 0.0262, 0.1074], ["C", "4e", 0.0809, 0.6256, 0.1928], ["C", "4e", 0.1338, 0.1514, 0.3539], ["C", "4e", 0.1384, 0.1498, 0.8965], ["C", "4e", 0.2886, -0.0114, 0.1558], ["C", "4e", 0.2956, 0.7054, 0.6983], ["H", "4e", 0.0823, 0.4723, 0.2261], ["H", "4e", 0.2287, -0.0153, 0.5317], ["H", "4e", 0.3018, 0.0222, 0.3588], ["H", "4e", 0.3222, -0.0277, 0.9642], ["H", "4e", 0.4651, 0.7228, 0.7345], ["O", "4e", 0.1367, 0.7411, 0.9782], ["O", "4e", 0.2697, 0.1173, 0.5648], ["O", "4e", 0.3506, 0.1311, 0.9406], ["F", "4e", 0.4962, 0.1505, 0.1626]], "relaxed_in": "r²SCAN+rVV10", "starting_structure": "a measured one from the Crystallography Open Database"}, "ground_state": {"method": "r²SCAN+rVV10", "program": "our DFT code", "energy_above_hull_meV_per_atom": 215, "magnetic_order": "none"}, "notes_on_the_results": {"notes": ["What a shell has below the lowest energy that is counted, as in the 2s bands of N, O and F, is left out, so its count can be short. That limit may run through a band here, so the marks and centres of H 1s may depend on it.", "The remaining notes are on the crystal's structure and ground state.", "Its volume ends 6% smaller than in the measured structure from which it began. The calculation leaves out thermal and zero-point expansion."]}, "run_times": {"this_property": ["Our DFT code, r²SCAN+rVV10 single point with density of states (64 atoms, 75 k-points, 363-point k-mesh for the density of states): 2.7 min on 16 vCPUs (Intel Xeon)."]}}